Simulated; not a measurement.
{"formula": "Ca5Ir3O12", "space_group": "P-62m", "property": "phonon-limited electrical resistivity", "method": {"name": "An attempt at harmonic phonons and their coupling to the electrons by linear response in r²SCAN, without spin–orbit coupling, and then at the Boltzmann equation, whose result our own script scales to the converged plasma energy", "program": "dft", "known_error": "In our tests it gave 0.35 to 1.6 times the measured resistivities of 37 compounds, and typically 0.85 times."}, "notes": ["Spin–orbit coupling is left out, which may matter with Ir.", "The remaining notes are on the crystal's structure and ground state.", "Without a U, r²SCAN can turn an insulating oxide or halide with moments into a metal.", "The magnetic orders were compared without spin–orbit coupling, which is strong on Ir, and can change which is lowest.", "r²SCAN can give a metal moments that are too large, or that the real one lacks, and can choose the wrong order."], "caution": "The crystal's structure or ground state is in some doubt; see the notes after the results.", "structure": {"cell": {"a": 9.393, "c": 3.205}, "sites": [["Ca", "2c", "1/3", "2/3", 0], ["Ca", "3f", 0.285, 0, 0], ["Ir", "3g", 0.6683, 0, 0.5], ["O", "3f", 0.5381, 0, 0], ["O", "3f", 0.8018, 0, 0], ["O", "6k", 0.2058, 0.4452, 0.5]], "relaxed_in": "r²SCAN", "starting_structure": "a calculated one from the Open Quantum Materials Database"}, "values": {"resistivity_300K_microohm_cm": null}, "ground_state": {"method": "r²SCAN", "program": "dft", "energy_above_hull_meV_per_atom": 0, "magnetic_order": "ferrimagnetic", "kind_of_order_is_decided_in_this_method": false}, "notes_on_the_results": {"notes": ["No value is given. The ground state has moments, which a run in PBEsol didn't keep, and this calculation is of the crystal without them.", "It is a semimetal or a poor metal, with a plasma energy of 1.4 eV in r²SCAN, whose few carriers depend too much on the functional and the mesh. The run for the linear response has 2.9 times as many states at the Fermi level as the ground state's, so its coupling could be that of another state. Relaxed again, its volume is 0.8% smaller. The run's numbers follow all the same. They may be far off.", "The DFT code relaxed the crystal again in r²SCAN, where its volume is 0.8% smaller. Linear response gave its harmonic phonons and their coupling to the electrons, on a mesh that stands for a supercell 13 Å wide. The electrons' smearing of 0.4 eV, with which the phonons were calculated, can hide a weak charge-density wave. For the sums over the Fermi surface, the phonons and their coupling were interpolated onto a much denser mesh.", "By the Boltzmann equation, phonons give a perfect crystal 76.4 μΩ cm at 300 K, as the inverse of its mean conductivity. It is 321 in the plane of a and b, and 30.3 along c.", "Carriers, in r²SCAN: a plasma energy of 1.42 eV, 0.42 states per eV per atom at the Fermi level, and a root mean square speed of 0.15 × 10⁶ m/s. The plasma energy is a root mean square over directions. It is 0.708 in the plane of a and b, and 2.26 along c.", "Scattering: λ = 0.16, and λ_tr = 0.18 with each collision counted by how much it turns the current. Half of λ_tr comes from phonons under 49.6 meV. The lifetime, by Drude's formula, is 31.6 fs.", "In μΩ cm, the resistivity is 1207 λ_tr over the square of the plasma energy in eV, times 0.76 for how fully 300 K excites the phonons, and times 0.92 for the rest: the current favours the states that scatter least, and the bands change within kT of the Fermi level. With only the temperature and the phonons' excitation changed, as in Ziman's formula, it rises by 0.497% per K at 300 K, and falls to 5 μΩ cm at 77 K, where that formula errs high. Half of the resistivity at 77 K comes from phonons under 13.4 meV.", "The mean free path, weighted by the current, is 4.82 nm. A square wire 8 nm wide along c, the best of three directions at right angles, would have 38.5 μΩ cm, if its walls scatter every electron diffusely. Wires in other directions may differ: in our two tests on cubic metals, they gave up to 7% more in NiAl, and about twice as much in ReO₃.", "By Drude's formula, the resistivity is scaled from the plasma energy on the Fermi surface's mesh to the converged one. The mean free path isn't scaled, and its change with the mesh isn't given. With an eighth of the points on the mesh for the Fermi surface, the resistivity comes out 11% higher, and changes by up to 13% along single directions, and the wire's differs by 2%. That is usually mostly the coarser mesh's own error, and no error bar. The full mesh's density of states is within 3% of the converged one. The phonons' own mesh wasn't refined.", "The remaining notes are on the crystal's structure and ground state.", "The magnetic order is undecided, since the lowest states are too close to rank with confidence.", "Spin–orbit coupling takes the ground state's density of states at the Fermi level from 0.15 to 0.20 per eV per atom."]}, "run_times": {"this_property": ["r²SCAN single point, 2 runs (20 atoms): 16 s (63 k-points) and 57 s (432 k-points) on 4 vCPUs (AMD EPYC).", "r²SCAN relaxation (20 atoms, 192 k-points, 5 steps): 14 s on 16 vCPUs (AMD EPYC).", "r²SCAN DFPT electron–phonon coupling with its ground state, Boltzmann resistivity and Eliashberg equations (20 atoms, 432 k-points, 16-point q-mesh, 5,488-point fine k- and q-mesh): 11 h on 60 vCPUs (Intel Xeon).", "Together these used 659 vCPU-hours."]}}